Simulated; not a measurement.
{"formula": "TiNi2Zn", "space_group": "P4/mmm", "property": "plasma frequency and Fermi velocity", "method": {"name": "r²SCAN", "program": "The DFT code and BoltzTraP2 26.3.1", "known_error": "In our tests on 28 metals, its plasma frequencies missed the measured ones by 13% in the median and were mostly too high, most of all in the magnets Fe and FeSn, at 1.7 and 2.6 times the measured."}, "notes": ["BoltzTraP2 interpolated the bands from 864 irreducible k-points. The sums over the Fermi surface are at 300 K, without spin–orbit coupling. The plasma frequency is Drude's, unscreened. All electrons are taken to have one mean free path λ, which isn't calculated. Correlations that make electrons heavier are left out."], "values": {"plasma_frequency_eV": 4.63, "rms_fermi_velocity_1e5_m_per_s": 3.75, "resistivity_times_mean_free_path_1e-16_ohm_m2": 9.05, "lowest_plasma_frequency_eV": 4.3, "highest_plasma_frequency_eV": 4.79, "resistivity_times_mean_free_path_along_best_axis_1e-16_ohm_m2": 8.43, "resistivity_times_mean_free_path_along_worst_axis_1e-16_ohm_m2": 9.4}, "structure": {"cell": {"a": 2.99, "c": 5.593}, "sites": [["Ti", "1a", 0, 0, 0], ["Ni", "2h", 0.5, 0.5, 0.2497], ["Zn", "1b", 0, 0, 0.5]], "relaxed_in": "r²SCAN", "starting_structure": "a calculated one from the Alexandria database"}, "ground_state": {"method": "r²SCAN", "program": "dft", "energy_above_hull_meV_per_atom": 61, "magnetic_order": "none"}, "notes_on_the_results": {"notes": ["The plasma frequency is 4.79 eV in the ab plane and 4.30 along c, with a root mean square of 4.63. On their own k-mesh, these sums have 0.73 states per eV and atom at the Fermi level.", "The resistivity times λ is 9.40 × 10⁻¹⁶ Ω m² in the ab plane and 8.43 along c, with a harmonic mean of 9.05.", "The remaining notes are on the crystal's structure and ground state.", "The crystal lies 61 meV per atom above another structure of this formula, one from the Materials Project in space group Fm-3m."]}, "run_times": {"this_property": ["r²SCAN single point with band energies, 5 runs (4 atoms, 810 k-points): from 9 s (bands at 147 k-points) to 15 s (bands at 864 k-points) on 4 vCPUs (Intel Xeon), summing to 64 s.", "BoltzTraP2, band interpolation and Boltzmann transport, 3 runs (4 atoms, 3 bands): from 4 s (147 irreducible k-points) to 9 s (864 irreducible k-points) on 4 vCPUs (AMD EPYC), summing to 18 s.", "Together these used 5.5 vCPU-minutes."]}}